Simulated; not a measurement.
{"formula": "CrMnRhSi", "space_group": "F-43m", "property": "magnetic ground state among collinear orders", "method": {"name": "r²SCAN", "program": "dft", "known_error": "On metals of V to Ni other than oxides and halides in our tests, it told rightly whether a magnet has a net moment or is an antiferromagnet in 82 of 96, made strong magnets' net moments 14% too large on average, and gave moments to 13 of 22 that have no magnetic order. Its competing phases and elements may have used any of our builds. Put on one zero, their energies agreed within 0.13 meV per atom in nine of ten, but about one magnetic run in fifty ended in another state."}, "notes": ["The moments are spins alone, and a site's is that within a sphere whose radius is about 0.4 of its atom's shortest bond.", "The polarisation is averaged over about 0.1 eV.", "r²SCAN puts the magnetic metals Cr, Fe and Co too low in energy beside many of their compounds, so one that has been made can seem unstable, most of all where that element is among its competing phases.", "In our tests r²SCAN made most magnetic metals' net moments too large, a few by over half. A weak moment can be several times too large, and even a large one may not be real."], "caution": "Some of these results are doubtful; see the notes after them.", "values": {"magnetic_order": "ferrimagnetic", "kind_of_order_is_decided_in_this_method": true, "net_moment_μB_per_formula_unit": 1.99, "magnetisation_T": 0.46, "site_moments_μB": {"Cr": -2.03, "Mn": 3.58, "Rh": 0.41, "Si": 0.07}, "spin_polarisation_at_fermi_level_percent": 90, "whole_band_gap_of_the_insulating_spin_eV": 0.51, "list_of_orders": [{"order": "the ground state's order (spins opposed in all of the Cr–Mn pairs at 2.55 Å)", "energy_meV_per_magnetic_atom": -428}, {"order": "spins opposed in 3/4 of the Cr–Mn pairs at 2.55 Å (2.4 μB on Cr)", "energy_meV_per_magnetic_atom": -279}, {"order": "spins opposed in half of the Cr–Mn pairs at 2.55 Å (0.7 μB on Cr)", "energy_meV_per_magnetic_atom": -133}, {"order": "spins opposed in 1/4 of the Cr–Mn pairs at 2.55 Å (2.7 μB on Cr)", "energy_meV_per_magnetic_atom": -16.9}, {"order": "parallel spins (3.3 μB on Cr)", "energy_meV_per_magnetic_atom": 0}]}, "structure": {"cell": {"a": 5.887}, "sites": [["Cr", "4a", 0, 0, 0], ["Mn", "4c", 0.25, 0.25, 0.25], ["Rh", "4b", 0.5, 0.5, 0.5], ["Si", "4d", 0.75, 0.75, 0.75]], "relaxed_in": "r²SCAN", "starting_structure": "a calculated one from the Open Quantum Materials Database"}, "ground_state": {"method": "r²SCAN", "program": "dft", "energy_above_hull_meV_per_atom": 62}, "notes_on_the_results": {"notes": ["By their coarse meshes of k-points, the list's energies can be several meV off.", "Spins are opposed in all of the Cr–Mn pairs at 2.55 Å.", "This is the lowest state found from 14 collinear starts. The list's distances and energies, per Cr or Mn atom, are from rougher runs with fewer k-points, on one structure close to the final one. With the two compared states relaxed and with the full k-points, this state lies 341 meV per Cr or Mn atom below parallel spins.", "It is a half-metal, with its gap in the minority spin. The polarisation's average reaches an edge of that gap, so the polarisation isn't a half-metal's 100% in the other spin, and the crystal may only be near one."]}}